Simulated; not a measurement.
{"formula": "CmZnPO", "space_group": "R-3m", "property": "effective masses", "method": {"name": "r²SCAN without spin–orbit coupling or phonons, as the bare bands' conductivity masses, averaged over each edge's carriers at 300 K", "program": "The DFT code and BoltzTraP2 26.3.1", "known_error": "We have no test on magnets or on f bands, whose masses depend strongly on the functional."}, "notes": ["A carrier's mass is the harmonic mean over directions.", "The distance to the next band is the least at one k-point, among the states within 0.1 eV of the edge.", "The masses are averaged over magnetic domains.", "The moments are held in their order, which a real crystal may have lost at 300 K. Another order, even of nearly the same energy, can halve or double a heavy mass.", "In reality an actinide's 5f bands are much changed by spin–orbit coupling and by correlation, which are left out, so the figures for any edge that is made of them are only a rough guide.", "The remaining notes are on the crystal's structure and ground state.", "Nearly all the compounds of Cm from which the hull is built are copies of like elements' compounds, so a missing competing phase is likelier than usual.", "The gap in r²SCAN is typically 20 to 30% too narrow, by our tests.", "r²SCAN can choose the wrong magnetic order, or give one to a crystal that really has none."], "values": {"electron_mass_mₑ": 0.64, "electron_masses_by_direction_mₑ": {"in the ab plane": 0.88, "along c": 0.41}, "electron_density_of_states_mass_mₑ": 0.64, "effective_density_of_conduction_states_at_300_K_per_cm3": 1.3e+19, "distance_to_the_next_conduction_band_of_its_spin_eV": 0.29, "hole_mass_mₑ": 0.6, "hole_masses_by_direction_mₑ": {"in the ab plane": 0.41, "along c": 6.8}, "hole_density_of_states_mass_mₑ": 1.3, "effective_density_of_valence_states_at_300_K_per_cm3": 3.9e+19, "distance_to_the_next_valence_band_of_its_spin_eV": 0.0}, "structure": {"cell": {"a": 3.945, "c": 30.802}, "sites": [["Cm", "6c", 0, 0, 0.1186], ["Zn", "6c", 0, 0, 0.3038], ["P", "6c", 0, 0, 0.3862], ["O", "6c", 0, 0, 0.1946]], "relaxed_in": "r²SCAN", "starting_structure": "a calculated one, made by putting other elements into a structure from the Materials Project or the Crystallography Open Database, with its cell estimated from like compounds, by learned potentials and a fit to DFT's volumes"}, "ground_state": {"method": "r²SCAN", "program": "dft", "energy_above_hull_meV_per_atom": 0, "magnetic_order": "antiferromagnetic"}, "notes_on_the_results": {"notes": ["The magnetic cell is twice as large as the crystal's primitive cell. That folds the bands, so the next band can be the same one, brought from another wavevector."]}, "run_times": {"this_property": ["r²SCAN single point with band energies, 7 runs (16 atoms, 144 k-points, spin-polarised): from 20 s (bands at 1 k-point) to 85 s (bands at 174 k-points) on 16 vCPUs, summing to 5.3 min.", "BoltzTraP2, band interpolation and Boltzmann transport (16 atoms, 10 bands, 711 irreducible k-points): 39 s on 4 vCPUs (AMD EPYC).", "Together these used 88 vCPU-minutes."]}}